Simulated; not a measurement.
{"formula": "Zn2NiIrO6", "space_group": "P2_1/c", "property": "band gap and magnetic moments under pressure", "method": {"name": "r²SCAN+U (U = 2.4 eV on Ni), from cells of slightly less and more volume with the shape and atoms relaxed, at 0 K", "program": "dft", "known_error": "In our tests of r²SCAN on nine mostly stiff crystals without moments, the gap's dE/d ln V was on average 1.0 eV from the measured one and its dE/dP 7 meV per GPa, though a soft crystal's error per GPa can be many times that, and those tests say nothing of a magnet's slopes."}, "notes": ["The remaining notes are on the crystal's structure and ground state.", "The ground state's band edges weren't searched for again with spin–orbit coupling, so its gap with that may be too wide. The ground state's two gaps alone don't show whether spin–orbit coupling has inverted the bands.", "With spin–orbit coupling a gap in r²SCAN+U is usually too narrow, unless the bands are inverted, so it needn't be nearer the real one than the gap without.", "The magnetic orders were compared without spin–orbit coupling, which is strong on Ir, and can change which is lowest.", "r²SCAN+U can choose the wrong magnetic order, or give one to a crystal that really has none."], "caution": "Some of these results are doubtful; see the notes after them.", "values": {"gap_slope_with_pressure_meV_per_GPa": -7.1, "gap_slope_with_log_volume_eV": 1.26, "least_direct_gap_slope_with_log_volume_eV": 0.71, "log_moment_slope_with_log_volume": 0.47, "hydrostatic_bulk_modulus_GPa": 178}, "structure": {"cell": {"a": 5.161, "b": 5.151, "c": 9.124, "beta": 123.65}, "sites": [["Zn", "4e", 0.2296, 0.0335, 0.7422], ["Ni", "2a", 0, 0, 0], ["Ir", "2d", 0.5, 0, 0.5], ["O", "4e", 0.1426, 0.0894, 0.2603], ["O", "4e", 0.2351, 0.6685, 0.0574], ["O", "4e", 0.418, 0.1839, 0.076]], "relaxed_in": "r²SCAN+U (U = 2.4 eV on Ni)", "starting_structure": "a calculated one from the Materials Project"}, "ground_state": {"method": "r²SCAN+U", "program": "dft", "energy_above_hull_meV_per_atom": 74, "band_gap_eV": 0.34, "band_gap_with_spin_orbit_eV": 0.23, "magnetic_order": "antiferromagnetic"}, "notes_on_the_results": {"notes": ["With 1% less and more volume (steps of 0.01 in ln V), and the shape and atoms relaxed, in the same magnetic order, the pressure changes by +1.82 and −1.73 GPa, which is a bulk modulus of 178 GPa. Each 1% of volume changes a by 0.35%, b by 0.24% and c by 0.37%, and the angles too.", "The r²SCAN+U gap changes by −13 meV when squeezed and by +12 meV when stretched, so dE/d ln V is 1.26 eV and dE/dP is −7.1 meV per GPa.", "The least direct gap changes by −7 meV when squeezed and by +7 meV when stretched, so its dE/d ln V is 0.71 eV and its dE/dP is −4.0 meV per GPa.", "The integral of the spin density's size, which is 0.43 μB per atom, changes by −0.48% when squeezed and by +0.46% when stretched, so d ln m/d ln V is 0.47.", "A slope of under 1 eV in the volume is within the method's error, so even its sign is unsure.", "Spin–orbit coupling may invert the bands, and these values, which leave it out, could then be far off.", "The remaining notes are on the crystal's structure and ground state.", "The crystal has moments on Ir, which has no U, and in our tests on such compounds the gap in r²SCAN+U was typically a third of HSE06's."]}, "run_times": {"this_property": ["r²SCAN+U relaxation in a fixed cell, 9 runs (40 atoms, 100 k-points, spin-polarised): from 70 s (1 step) to 2.8 min (5 steps) on 16 vCPUs (AMD EPYC), summing to 17 min.", "r²SCAN+U single point with band energies, 3 runs (40 atoms, 100 k-points, bands at 50 k-points, spin-polarised): 77 s to 1.7 min each on 16 vCPUs (AMD EPYC), summing to 4.7 min.", "Together these used 5.9 vCPU-hours."]}}